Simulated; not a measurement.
{"formula": "Ni2Rh2Ir5", "space_group": "C2/m", "property": "altermagnetism and spin splitting", "method": {"name": "r²SCAN", "program": "dft", "known_error": "Its classing of a given order agreed with a second analysis for all 137 antiferromagnets in our tests, so it is as sure as the calculated order and structure."}, "notes": ["The values leave out spin–orbit coupling.", "The remaining notes are on the crystal's structure and ground state.", "r²SCAN can give a metal moments that are too large, or that the real one lacks, and can choose the wrong order."], "values": {"is_altermagnet": false, "largest_spin_moment_within_a_sphere_μB": 0.63}, "structure": {"cell": {"a": 11.33, "b": 3.769, "c": 5.986, "beta": 109.02}, "sites": [["Ni", "4i", 0.4436, 0, 0.6721], ["Rh", "4i", 0.1099, 0, 0.6599], ["Ir", "2a", 0, 0, 0], ["Ir", "4i", 0.2238, 0, 0.33], ["Ir", "4i", 0.3362, 0, 0.0048]], "relaxed_in": "r²SCAN", "starting_structure": "a calculated one from the Alexandria database"}, "ground_state": {"method": "r²SCAN", "program": "dft", "energy_above_hull_meV_per_atom": 51, "magnetic_order": "antiferromagnetic"}, "notes_on_the_results": {"notes": ["In the calculated order, spins are parallel out to 3.77 Å, and opposed in all of the Ni–Ni pairs at 4.60 Å and in none at 4.67 Å. The real crystal's pattern can be another.", "It isn't an altermagnet, since a translation takes one spin's atoms to the other's, which makes the two spins' bands the same at every k-point. None of the orders that were searched is one."]}}